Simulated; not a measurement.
{"formula": "SrLa2Ag3", "space_group": "P4/mmm", "property": "plasma frequency and Fermi velocity", "method": {"name": "r²SCAN", "program": "The DFT code and BoltzTraP2 26.3.1", "known_error": "In our tests on 28 metals, its plasma frequencies missed the measured ones by 13% in the median and were mostly too high, most of all in the magnets Fe and FeSn, at 1.7 and 2.6 times the measured."}, "notes": ["BoltzTraP2 interpolated the bands from 126 irreducible k-points. The sums over the Fermi surface are at 300 K, without spin–orbit coupling. The plasma frequency is Drude's, unscreened. All electrons are taken to have one mean free path λ, which isn't calculated. Correlations that make electrons heavier are left out."], "structure": {"cell": {"a": 3.838, "c": 11.587}, "sites": [["Sr", "1a", 0, 0, 0], ["La", "2g", 0, 0, 0.3348], ["Ag", "1d", 0.5, 0.5, 0.5], ["Ag", "2h", 0.5, 0.5, 0.1823]], "relaxed_in": "r²SCAN", "starting_structure": "a calculated one from the Alexandria database"}, "values": {"plasma_frequency_eV": 4.23, "rms_fermi_velocity_1e5_m_per_s": 5.04, "resistivity_times_mean_free_path_1e-16_ohm_m2": 14.4, "lowest_plasma_frequency_eV": 3.56, "highest_plasma_frequency_eV": 4.53, "resistivity_times_mean_free_path_along_best_axis_1e-16_ohm_m2": 12.8, "resistivity_times_mean_free_path_along_worst_axis_1e-16_ohm_m2": 19.6}, "ground_state": {"method": "r²SCAN", "program": "dft", "energy_above_hull_meV_per_atom": 19, "magnetic_order": "none"}, "notes_on_the_results": {"notes": ["The plasma frequency is 4.53 eV in the ab plane and 3.56 along c, with a root mean square of 4.23. On their own k-mesh, these sums have 0.77 states per eV and atom at the Fermi level.", "The resistivity times λ is 12.8 × 10⁻¹⁶ Ω m² in the ab plane and 19.6 along c, with a harmonic mean of 14.4."]}, "run_times": {"this_property": ["r²SCAN single point with band energies, 2 runs (6 atoms, 256 k-points): 15 s (bands at 56 k-points) and 22 s (bands at 126 k-points) on 4 vCPUs (AMD EPYC).", "r²SCAN single point with band energies (6 atoms, 256 k-points, bands at 320 k-points): 11 s on 16 vCPUs (AMD EPYC).", "BoltzTraP2, band interpolation and Boltzmann transport, 2 runs (6 atoms): 5 s (6 bands, 56 irreducible k-points) and 6 s (7 bands, 126 irreducible k-points) on 4 vCPUs (AMD EPYC).", "Together these used 6.1 vCPU-minutes."]}}